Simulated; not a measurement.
{"formula": "Tl3Mn2USe6", "space_group": "C2/m", "property": "electric field gradients and quadrupole couplings", "method": {"name": "r²SCAN+rVV10", "program": "dft", "known_error": "In our tests on 74 crystals, none a known magnet or with a U, 83 quadrupole couplings lay typically 10% from the measured ones, but small ones can be far off, and in four salts with nearly degenerate d orbitals Fe's Mössbauer splittings were mostly 1.6 to 3 times too large."}, "notes": ["The gradients are for atoms at rest. Vzz is the tensor's principal value of largest size. A coupling is the size of eQVzz/h, for the isotope's tabulated quadrupole moment Q (Stone, IAEA, INDC(NDS)-0833, 2021). A site's number counts its element's sites in the structure's order.", "Spin–orbit coupling is left out, which can move the gradients at and beside Tl and U. In our tests it moved some heavy elements' by next to nothing, and Bi's in Bi₂Se₃ by over half.", "We haven't compared a gradient at Tl1 and Tl2 with measurement, so the known error doesn't cover it.", "The gradients are those of the magnetic state, whose order, uneven filling of the orbitals or slight distortion can give a site a gradient or an asymmetry that the structure's symmetry forbids. Where it makes a site's atoms differ, the largest is given. An NQR line leaves out the hyperfine field of that order, which would split it.", "The remaining notes are on the crystal's structure and ground state.", "A partly filled 5f shell has several states in r²SCAN, and a calculation can end in one that is up to 0.1 eV per atom above the lowest, with another gap and another ranking of the magnetic orders.", "The ground state's moments on uranium are the spins alone, without the orbital moments that spin–orbit coupling brings. The real moments on uranium, and their order, may be quite different, or they may vanish.", "r²SCAN puts the filled 5f levels of uranium too high and the empty ones too low, so the real gap may be much wider than r²SCAN's.", "r²SCAN+rVV10 can choose the wrong magnetic order, or give one to a crystal that really has none."], "caution": "The crystal's structure or ground state is in some doubt; see the notes after the results.", "structure": {"cell": {"a": 6.815, "b": 11.8, "c": 8.047, "beta": 106.38}, "sites": [["Tl", "2a", 0, 0, 0], ["Tl", "4g", 0, 0.3352, 0], ["Mn", "4h", 0, 0.1669, 0.5], ["U", "2d", 0, 0.5, 0.5], ["Se", "4i", 0.2277, 0, 0.6983], ["Se", "8j", 0.2348, 0.3311, 0.6982]], "relaxed_in": "r²SCAN+rVV10", "starting_structure": "a calculated one from the Alexandria database"}, "values": {"sites": {"Tl1": {"Vzz_1e21_V_per_m2": -8.13, "asymmetry": 0.36}, "Tl2": {"Vzz_1e21_V_per_m2": -7.94, "asymmetry": 0.17}, "Mn": {"Vzz_1e21_V_per_m2": 0.29, "asymmetry": 0.1, "Vzz_axis": "at 55° to its shortest bond (to Se)", "isotope": "55Mn", "quadrupole_coupling_size_MHz": 2.35, "highest_NQR_line_MHz": 0.703}, "U": {"Vzz_1e21_V_per_m2": null}, "Se1": {"Vzz_1e21_V_per_m2": -6.65, "asymmetry": 0.7}, "Se2": {"Vzz_1e21_V_per_m2": -6.65, "asymmetry": 0.69}}}, "ground_state": {"method": "r²SCAN+rVV10", "program": "dft", "energy_above_hull_meV_per_atom": 0, "magnetic_order": "ferromagnetic", "kind_of_order_is_decided_in_this_method": false}, "notes_on_the_results": {"notes": ["In 10²¹ V/m², Vzz comes out as +0.67 (asymmetry 0.30) at U. That isn't given as a value, since the f shell may be partly filled, and this calculation can't be relied on for which of its orbitals are filled.", "By Löwdin's projections, Mn's d orbitals hold 5.34 electrons, and dxy + dx²−y² − (dxz + dyz)/2 − dz² is +0.02, with z along the axis of Vzz. These counts move charge from anions to cations, so they compare only between sites with like neighbours, and to about 0.03 electron. A positive imbalance makes Vzz more positive, but uneven p orbitals, which aren't counted, often outweigh it.", "The remaining notes are on the crystal's structure and ground state.", "The magnetic order is undecided, since the lowest states are too close to rank with confidence.", "The gap depends on the order: in r²SCAN+rVV10 and on the same k-points, another state, with opposed spins and no net moment, has a gap that is 0.11 eV wider."]}, "run_times": {"this_property": ["r²SCAN+rVV10 single point with electric field gradients (12 atoms, 192 k-points, spin-polarised): 50 s on 16 vCPUs (Intel Xeon).", "r²SCAN+rVV10 single point (12 atoms, 192 k-points, spin-polarised): 94 s on 16 vCPUs (Intel Xeon).", "Together these used 38 vCPU-minutes."]}}